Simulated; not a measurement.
{"formula": "Ag2NCl3", "space_group": "C2/m", "property": "relaxed structure and formation energy", "method": {"name": "r²SCAN+rVV10", "program": "dft"}, "notes": ["The hull is built from a list of measured and predicted phases of these elements, in the same method. Most of those were relaxed by a learned potential and then loosely by DFT, which in a few left the potential's cell as it was.", "In our tests the cohesive energies of 22 transition metals missed by 0.4 eV per atom on average, and a compound carries its elements' errors in proportion.", "A label such as Ag1 counts that element's sites, in the structure's order.", "The formation energy is relative to fcc Ag, N₂ molecules and Cl₂ molecules.", "Our list of phases has no other structure of this formula, so none was compared.", "r²SCAN+rVV10 puts Cu's and Ag's filled d levels too high, so such a compound's gap is typically 1 to 2 eV too narrow, and can close."], "caution": "Some of these results are doubtful; see the notes after them.", "values": {"formation_energy_eV_per_atom": -0.505, "energy_above_hull_meV_per_atom": 36, "cohesive_energy_eV_per_atom": 3.02, "band_gap_eV": 0.19, "gap_is_direct": false, "least_direct_gap_eV": 0.32, "density_g_per_cm3": 4.11, "volume_Å3_per_atom": 22.65, "magnetic_order": "none", "dimensions_of_bonding": 3, "is_polar": false, "nearest_neighbours_Å": {"N–N": 1.09, "Ag–Cl": 2.47}, "neighbours": {"Ag1": "6 Cl at 2.50 to 2.86 Å [AgCl₆ octahedron, uneven bonds, angles 84 to 96°]", "Ag2": "5 Cl (3 at 2.47 to 2.55 and 2 at 2.91 Å) and 1 N at 2.54 Å [AgCl₅N octahedron, uneven bonds, angles 78 to 102°]", "N": "1 N at 1.09 Å and 1 Ag at 2.54 Å (N–N–Ag 150°)", "Cl1": "3 Ag (1 at 2.51 and 2 at 2.55 Å)", "Cl2": "4 Ag (1 at 2.47, 1 at 2.50 and 2 at 2.91 Å, the nearest two 175° apart)", "Cl3": "4 Ag (1 at 2.50, 1 at 2.56 and 2 at 2.86 Å)"}, "shortest_distances_of_other_pairs_Å": {"Ag–Ag": 3.49}, "lowest_mixture_of_other_formulas": [{"formula": "Ag3Cl5", "space_group": "C2/m", "share_of_atoms": 0.444, "formation_energy_eV_per_atom": -0.621, "structure_is_by_analogy": true}, {"formula": "Ag3Cl4", "space_group": "P-1", "share_of_atoms": 0.389, "formation_energy_eV_per_atom": -0.66, "structure_is_by_analogy": true}, {"formula": "N2", "space_group": "P4_2/mnm", "share_of_atoms": 0.167, "formation_energy_eV_per_atom": -0.047, "structure_is_from": "the Materials Project"}], "energy_above_that_mixture_meV_per_atom": 36}, "structure": {"cell": {"a": 12.175, "b": 5.692, "c": 7.9, "beta": 96.79}, "sites": [["Ag", "4i", 0.1374, 0, 0.4231], ["Ag", "4i", 0.2604, 0, 0.8458], ["N", "4i", 0.4552, 0, 0.0019], ["Cl", "4i", 0.0599, 0, 0.7096], ["Cl", "4i", 0.1901, 0, 0.1266], ["Cl", "4i", 0.3375, 0, 0.5667]], "relaxed_in": "r²SCAN+rVV10", "before_relaxation": {"source": "a calculated one from the Alexandria database", "space_group": "P-1", "cell": {"a": 6.559, "b": 7.068, "c": 7.953, "alpha": 83.42, "beta": 85.08, "gamma": 66.9}, "sites": [["Ag", "2i", 0.1093, 0.236, 0.4135], ["Ag", "2i", 0.3233, 0.0402, 0.8175], ["N", "2i", 0.4306, 0.576, 0.987], ["Cl", "2i", 0.0365, 0.3899, 0.7035], ["Cl", "2i", 0.2574, 0.1379, 0.1176], ["Cl", "2i", 0.2922, 0.8787, 0.5623]]}}, "notes_on_the_results": {"notes": ["DFT reaches this structure both by itself and after a learned potential has taken the relaxation's first steps. No distortion of lower symmetry was looked for, except any that an order of spins or orbitals brings, so the crystal may be unstable against one.", "With a gap as narrow as this crystal's, r²SCAN+rVV10 can put the wrong valley lowest, as it does in Ge.", "The crystal's relaxation began in space group P-1 with 12 atoms in the primitive cell, and ended within 0.03 Å of the higher symmetry of space group C2/m.", "Through its 6 Cl, Ag1 shares edges with 6 Ag, and corners with 4 Ag (Ag–Cl–Ag 168 to 180°). Through its 1 N and 5 Cl, Ag2 shares edges with 5 Ag, and corners with 4 Ag (Ag–Cl–Ag 156 to 180°).", "The crystal's strongest bonds, judged by their lengths, formed layers before its relaxation, and now form a three-dimensional network. A bond that joins them, Ag–N, has shortened from 3.23 to 2.54 Å.", "No lower state came from starting with parallel or opposed spins.", "The band gap is indirect, from a point near k = (0.02, 0.46, 0.49) to the zone-boundary point k = (0, 0, 0.5). The least direct gap lies at a point near k = (0.01, 0.44, −0.49). Here k is in the reciprocal axes of the conventional cell."], "on_the_method": {"known_error": "On compounds with a large volume per atom in our tests, it missed measured formation enthalpies by 0.06 eV per atom and volumes by 1.7% on average. Its competing phases and elements may have used any of our builds. Put on one zero, their energies agreed within 0.13 meV per atom in nine of ten, but about one magnetic run in fifty ended in another state."}}, "run_times": {"relaxation_and_ground_state": ["The learned potential PET-MAD, first guess at the structure, which DFT may not use (12 atoms): 13 s on 4 vCPUs (Intel Xeon).", "r²SCAN+rVV10 single point, 7 runs: from 10 s (12 atoms, 40 k-points, spin-polarised) to 20 s (12 atoms, 192 k-points) on 16 vCPUs (Intel Xeon), summing to 96 s.", "r²SCAN+rVV10 single point, 2 runs (12 atoms, 48 k-points, light settings): 12 s each on 4 vCPUs (Intel Xeon).", "r²SCAN+rVV10 relaxation, 5 runs (12 atoms): from 9 s (48 k-points, 2 steps) to 36 s (140 k-points, 10 steps) on 16 vCPUs (Intel Xeon), summing to 91 s.", "r²SCAN+rVV10 single point with band energies, 3 runs (12 atoms, 96 k-points): from 9 s (bands at 52 k-points) to 23 s (bands at 259 k-points) on 16 vCPUs, summing to 48 s.", "Together these used 65 vCPU-minutes."]}}